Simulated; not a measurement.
{"material": "amorphous C₆₄H₂₆B₁₀ at 2.076 g/cm³", "family": "covalent amorphous films", "design": {"base": "C", "second": "H", "second_percent": 26, "third": "B", "third_percent": 10, "fourth": null, "fourth_percent": 0, "packing": 75}, "nominal_atomic_percent": {"B": 10.0, "C": 64.0, "H": 26.0}, "method": "One cell of this glass, which learned potentials quenched from the melt and DFT then relaxed. One cell's values scatter about the glass's. Springs hindered gas molecules from forming while it was hot, and where there is Si they also hinder any O from bonding to C or H. The density is an input. So fast a quench leaves far more dangling bonds than a real film has, and the composition may really crystallise or unmix. VASP then calculated the cells in r²SCAN+rVV10 at one k-point, without spin. A learned potential proposes how the ions follow a strain or a field, and directions in which it slides are pinned. That can leave one cell's modulus a fifth too high. The moduli are Voigt's averages, an upper bound. Neighbours are counted within 0.4 Å of the sum of their covalent radii but not across four-membered rings, and their means are over the atoms other than hydrogen. The mean bond length averages each kind of bond's median, and leaves out bonds to hydrogen. The formation energy is from the elements' crystals and molecules, with no correction. The electrons' responses are plain r²SCAN's. The spectrum is of independent electrons on a finer mesh, with the empty bands raised by HSE06's shift. The index is at 633 nm, from ε∞ in a finite field, with that spectrum's dispersion.", "check_against_measurements": {"summary": "Against measurements on deposited films, at their measured densities, this method's mean error, and its root-mean-square error in a change, were: Young's modulus 15% high and 31% (9 cases, and 4 with no value); index 31% high and 76% (10 cases, and 7 with no value); dielectric constant κ 4% low and 23% (13 cases, and 1 with no value). Over amorphous materials of all sorts, they were 1% high and 2% for 50 bond lengths, and 1% high and 13% for 53 coordination numbers. The index did no better than predicting no change. No formation energy or thermal conductivity was compared.", "properties": {"Young's modulus": {"bar": "missed, with an error in a change of 31%, against a bar of 22% and 143% for predicting no change", "least_change_taken_as_resolved": "37%"}, "dielectric constant κ": {"bar": "missed, with an error in a change of 23%, against a bar of 15% and 40% for predicting no change", "least_change_taken_as_resolved": "27%"}, "mean bond length": {"bar": "missed, with an error in a change of 2.7% among films, against a bar of 2% and 22% for predicting no change", "least_change_taken_as_resolved": "4%"}, "mean coordination number": {"bar": "missed, with an error in a change of 13% (15% among films), against a bar of 10% and 69% for predicting no change", "least_change_taken_as_resolved": "17%"}}, "failed": {"refractive index": "an error in a change of 76%, against a bar of 3.5% and 18% for predicting no change"}}, "atoms_in_the_cell": {"B": 12, "C": 78, "H": 32}, "density_g_per_cm3": 2.076, "youngs_modulus_gpa": 223.784, "mean_coordination": 3.467, "mean_bond_length_angstrom": 1.508, "formation_energy_ev_per_atom": 0.294, "pressure_gpa": 3.926, "bulk_modulus_gpa": 150.028, "shear_modulus_gpa": 89.413, "failures": [], "structure_from_the_learned_potential": {"cubic_cell_side_angstrom": 9.579, "positions_angstrom": {"B": [[5.531, 6.303, 0.696], [5.522, 6.946, 6.763], [3.436, 2.177, 9.302], [8.215, 0.688, 3.909], [9.568, 3.556, 7.501], [9.554, 9.168, 8.276], [5.091, 8.058, 5.086], [2.487, 0.732, 8.98], [3.477, 0.571, 3.142], [4.997, 4.346, 4.005], [2.14, 3.852, 5.395], [6.828, 2.811, 4.549]], "C": [[0.861, 4.09, 2.584], [5.56, 6.497, 5.204], [8.116, 2.704, 5.394], [6.65, 7.054, 1.478], [5.072, 4.772, 0.829], [6.832, 6.434, 4.58], [6.838, 3.857, 2.28], [6.579, 4.135, 3.746], [8.681, 7.424, 0.13], [2.376, 7.778, 8.301], [0.65, 9.238, 2.585], [5.59, 3.685, 1.563], [4.469, 2.617, 6.296], [8.507, 7.82, 3.578], [2.173, 5.966, 3.736], [7.38, 4.539, 6.779], [5.834, 1.573, 4.457], [3.599, 6.9, 8.548], [4.558, 5.681, 4.548], [2.041, 0.403, 0.836], [8.273, 3.75, 0.29], [1.863, 2.277, 8.84], [1.454, 3.888, 6.858], [4.655, 1.785, 3.436], [4.1, 6.512, 7.2], [7.339, 0.244, 6.945], [1.493, 2.489, 7.425], [8.953, 7.893, 6.79], [5.475, 1.691, 5.953], [8.103, 8.855, 7.777], [1.609, 7.493, 9.549], [4.011, 3.072, 3.944], [6.198, 0.986, 7.036], [7.914, 9.351, 1.538], [8.936, 1.756, 4.795], [8.094, 3.929, 1.712], [2.904, 0.917, 1.785], [4.99, 2.274, 1.858], [2.901, 8.778, 3.684], [2.786, 3.172, 1.859], [3.059, 5.676, 9.25], [1.914, 4.46, 3.682], [1.035, 3.049, 0.177], [3.925, 4.6, 9.537], [1.091, 1.431, 6.642], [1.455, 3.377, 1.486], [6.723, 0.432, 4.176], [1.216, 6.948, 3.39], [7.51, 8.071, 0.754], [7.528, 7.841, 8.745], [1.047, 0.036, 7.168], [1.633, 8.294, 3.206], [4.6, 7.387, 9.577], [6.774, 6.776, 7.863], [6.345, 8.729, 4.415], [4.597, 3.472, 7.477], [9.137, 4.403, 2.631], [0.663, 9.424, 1.063], [3.405, 6.453, 4.228], [7.419, 5.318, 4.037], [8.331, 3.561, 6.535], [1.656, 5.98, 0.051], [0.513, 8.628, 6.126], [4.039, 3.402, 8.671], [9.356, 6.704, 3.476], [3.58, 3.177, 5.326], [2.407, 9.25, 7.804], [3.029, 3.675, 3.105], [8.698, 5.438, 3.526], [7.298, 7.683, 4.22], [7.492, 5.606, 7.718], [0.342, 8.288, 0.012], [9.411, 3.531, 9.119], [3.688, 7.856, 4.372], [8.963, 0.709, 0.924], [8.774, 9.112, 2.949], [0.81, 1.669, 5.202], [3.616, 2.135, 1.262]], "H": [[3.817, 1.028, 8.926], [5.087, 8.422, 6.333], [5.168, 8.243, 9.209], [4.046, 7.787, 0.862], [0.135, 9.135, 5.247], [2.035, 4.538, 7.507], [2.216, 7.819, 0.821], [7.013, 0.318, 1.805], [1.244, 2.654, 4.906], [7.868, 0.366, 6.022], [1.364, 0.944, 4.611], [8.367, 5.534, 8.343], [1.272, 7.931, 5.779], [7.336, 3.794, 9.324], [9.018, 1.609, 1.535], [0.968, 0.661, 2.88], [3.201, 9.385, 7.066], [5.126, 4.375, 7.235], [1.845, 7.224, 7.515], [9.336, 7.051, 7.365], [5.685, 1.548, 1.432], [5.674, 1.034, 7.987], [3.972, 5.45, 7.057], [8.273, 7.463, 6.07], [6.041, 7.563, 2.236], [0.952, 5.525, 8.924], [7.301, 6.396, 2.03], [8.753, 1.042, 9.483], [1.398, 5.587, 1.025], [8.826, 6.383, 0.384], [3.4, 6.914, 6.479], [6.517, 4.542, 6.133]]}}, "structure_relaxed_by_dft": {"cubic_cell_side_angstrom": 9.579, "positions_angstrom": {"B": [[5.551, 6.352, 0.706], [5.509, 7.023, 6.785], [3.432, 2.159, 9.263], [8.205, 0.667, 3.898], [0.003, 3.571, 7.466], [9.567, 9.138, 8.266], [5.102, 8.063, 5.152], [2.504, 0.715, 8.968], [3.446, 0.585, 3.141], [4.928, 4.348, 4.082], [2.205, 3.916, 5.379], [6.817, 2.806, 4.563]], "C": [[0.864, 4.083, 2.576], [5.551, 6.485, 5.242], [8.112, 2.713, 5.385], [6.652, 7.07, 1.515], [5.112, 4.817, 0.727], [6.835, 6.407, 4.614], [6.794, 3.882, 2.264], [6.53, 4.11, 3.755], [8.662, 7.431, 0.152], [2.38, 7.808, 8.349], [0.654, 9.219, 2.59], [5.588, 3.715, 1.493], [4.606, 2.697, 6.301], [8.501, 7.79, 3.577], [2.165, 5.977, 3.772], [7.376, 4.553, 6.774], [5.838, 1.562, 4.462], [3.626, 6.977, 8.637], [4.527, 5.702, 4.601], [2.022, 0.405, 0.817], [8.275, 3.739, 0.286], [1.837, 2.265, 8.821], [1.492, 3.885, 6.821], [4.668, 1.778, 3.416], [4.096, 6.6, 7.261], [7.365, 0.244, 6.969], [1.471, 2.474, 7.39], [8.968, 7.85, 6.797], [5.472, 1.672, 5.976], [8.123, 8.837, 7.784], [1.58, 7.455, 9.547], [3.963, 3.001, 3.91], [6.191, 0.927, 7.053], [7.917, 9.361, 1.563], [8.919, 1.765, 4.76], [8.075, 3.921, 1.721], [2.882, 0.932, 1.773], [5.008, 2.274, 1.81], [2.895, 8.788, 3.703], [2.784, 3.149, 1.83], [3.05, 5.689, 9.212], [1.939, 4.469, 3.677], [1.031, 3.021, 0.15], [3.936, 4.629, 9.483], [1.068, 1.418, 6.61], [1.469, 3.371, 1.479], [6.708, 0.412, 4.168], [1.199, 6.938, 3.402], [7.506, 8.088, 0.779], [7.521, 7.853, 8.771], [1.034, 0.025, 7.152], [1.63, 8.283, 3.22], [4.622, 7.475, 0.063], [6.762, 6.8, 7.859], [6.355, 8.713, 4.446], [4.66, 3.513, 7.512], [9.133, 4.382, 2.643], [0.66, 9.403, 1.063], [3.365, 6.484, 4.303], [7.398, 5.295, 4.049], [8.34, 3.587, 6.527], [1.577, 5.928, 9.419], [0.529, 8.581, 6.124], [4.018, 3.387, 8.664], [9.343, 6.68, 3.462], [3.759, 3.359, 5.295], [2.412, 9.253, 7.805], [3.057, 3.669, 3.084], [8.684, 5.41, 3.541], [7.309, 7.654, 4.243], [7.455, 5.614, 7.74], [0.33, 8.279, 0.014], [9.413, 3.519, 9.101], [3.675, 7.88, 4.431], [8.968, 0.708, 0.942], [8.771, 9.098, 2.972], [0.802, 1.644, 5.157], [3.631, 2.114, 1.223]], "H": [[3.831, 1.021, 8.856], [5.156, 8.429, 6.414], [5.211, 8.329, 9.288], [4.066, 7.851, 0.941], [0.164, 9.061, 5.223], [2.119, 4.48, 7.488], [2.158, 7.663, 0.878], [7.019, 0.343, 1.814], [1.297, 2.585, 4.814], [7.924, 0.429, 6.074], [1.321, 0.861, 4.606], [8.302, 5.519, 8.404], [1.307, 7.883, 5.809], [7.333, 3.766, 9.318], [9.034, 1.61, 1.557], [0.974, 0.642, 2.878], [3.207, 9.352, 7.053], [5.124, 4.466, 7.304], [1.891, 7.24, 7.546], [9.355, 7.029, 7.404], [5.706, 1.547, 1.379], [5.625, 0.88, 7.984], [3.936, 5.543, 7.085], [8.288, 7.396, 6.091], [6.018, 7.59, 2.251], [0.901, 5.624, 8.612], [7.3, 6.409, 2.072], [8.735, 1.033, 9.5], [1.238, 5.436, 0.747], [8.805, 6.384, 0.402], [3.401, 7.047, 6.554], [6.517, 4.561, 6.122]]}}, "run_times": ["melt and quenches on learned NEPs in LAMMPS, and an anneal on PET-MAD-S 1.6, 6 runs (122 to 123 atoms): 4,081 to 8,553 s each on 4 vCPUs (AMD EPYC, Intel Xeon).", "r²SCAN+rVV10 relaxation in VASP, 6 runs (122 to 123 atoms): 299 to 812 s each on 16 vCPUs (AMD EPYC, Intel Xeon).", "a step, with no result, 4 runs: 35 to 68 s each on 16 vCPUs (AMD EPYC, Intel Xeon).", "r²SCAN+rVV10 elastic constants in VASP, 6 runs (122 to 123 atoms): 442 to 987 s each on 16 vCPUs (AMD EPYC, Intel Xeon).", "HSE06 levels in VASP, 4 runs (122 to 123 atoms): 49 to 76 s each on 16 vCPUs (AMD EPYC, Intel Xeon).", "r²SCAN optical spectrum in VASP, 4 runs (122 to 123 atoms): 230 to 422 s each on 16 vCPUs (AMD EPYC, Intel Xeon)."]}